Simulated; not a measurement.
{"formula": "NdSb2", "space_group": "Cmce", "property": "relaxed structure and formation energy", "method": {"name": "r²SCAN+rVV10", "program": "our DFT code", "known_error": "On compounds with a large volume per atom in our tests, it missed measured formation enthalpies by 0.06 eV per atom and volumes by 1.7% on average. Its competing phases and elements may have used one too. Put on one zero, their energies agreed within 0.13 meV per atom in nine of ten, but about one magnetic run in fifty ended in another state."}, "notes": ["A learned potential took the relaxation's first steps, and DFT finished it. No distortion of lower symmetry was looked for, except any that an order of spins or orbitals brings, so the crystal may be unstable against one.", "The values with spin–orbit coupling rest on a further run, with no atom moved. All the others leave it out. The coupling's change in the states at the Fermi level is from a coarse mesh of k-points, which in our tests left it up to 0.06 per eV per atom off.", "The hull is built from a list of measured and predicted phases of these elements, in the same method. Most of those were relaxed by a learned potential and then loosely by DFT, which in a few left the potential's cell as it was.", "The states at the Fermi level are averaged over about 0.1 eV.", "A label such as Sb1 counts that element's sites, in the structure's order.", "The formation energy is relative to double hcp Nd and rhombohedral Sb.", "Nd is calculated as trivalent, with its 4f electrons held in the core, so their moment and levels are left out. Its PAW file is pslibrary's, regenerated with an added f projector that was set by agreement with VASP.", "Holding 4f in the core leaves false steps in formation energy from one lanthanide to the next. The energy above the hull mostly cancels these steps. A frozen 4f shell overstates the lanthanides' contraction. In our r²SCAN tests against measured cells, insulators' volumes were typically 2% too large with Pr or Nd and 1 to 2% too small with Dy to Tm, against 0.5% too large with Y, La or Lu.", "Its values with spin–orbit coupling are our DFT code's without it, plus the changes that VASP finds in r²SCAN, since our DFT code can't add it with our PAW files that hold 4f electrons in the core."], "values": {"formation_energy_eV_per_atom": -0.974, "energy_above_hull_meV_per_atom": 2, "band_gap_eV": 0.0, "states_at_fermi_level_per_eV_per_atom": 0.25, "unenhanced_sommerfeld_coefficient_mJ_per_K2_per_mol_of_atoms": 0.59, "density_g_per_cm3": 7.34, "volume_Å3_per_atom": 29.26, "magnetic_order_without_4f_moments": "none", "formation_energy_with_spin_orbit_eV_per_atom": -0.974, "band_gap_with_spin_orbit_eV": 0.0, "states_at_fermi_level_with_spin_orbit_per_eV_per_atom": 0.22, "dimensions_of_bonding": 3, "is_polar": false, "nearest_neighbours_Å": {"Sb–Sb": 2.82, "Nd–Sb": 3.15}, "neighbours": {"Nd": "9 Sb at 3.15 to 3.47 Å", "Sb1": "4 Sb (2 at 3.05 and 2 at 3.12 Å) and 4 Nd (2 at 3.33 and 2 at 3.41 Å)", "Sb2": "1 Sb at 2.82 Å and 5 Nd at 3.15 to 3.47 Å"}, "lowest_mixture_of_other_formulas": [{"formula": "Nd2Sb5", "space_group": "P2_1/m", "share_of_atoms": 0.778, "formation_energy_eV_per_atom": -0.842, "structure_is_by_analogy": true}, {"formula": "NdSb", "space_group": "Fm-3m", "share_of_atoms": 0.222, "formation_energy_eV_per_atom": -1.447, "structure_is_from": "the Materials Project"}], "energy_above_that_mixture_meV_per_atom": 2}, "structure": {"cell": {"a": 6.242, "b": 6.102, "c": 18.434}, "sites": [["Nd", "8f", 0, 0.1391, 0.1108], ["Sb", "8e", 0.25, 0.3736, 0.25], ["Sb", "8f", 0, 0.1344, 0.4379]], "relaxed_in": "r²SCAN+rVV10", "before_relaxation": {"source": "a calculated one from the Materials Project", "space_group": "Cmce", "cell": {"a": 6.282, "b": 6.123, "c": 18.563}, "sites": [["Nd", "8f", 0, 0.1386, 0.1117], ["Sb", "8e", 0.25, 0.3733, 0.25], ["Sb", "8f", 0, 0.1333, 0.4381]]}}, "notes_on_the_results": {"notes": ["An estimate puts this formula's other structure higher. It rests on a stored DFT result in VASP's r²SCAN+rVV10, shifted by a fit to the scale of our DFT code's r²SCAN+rVV10. Only the shift depends on a structure that a learned potential relaxed. The nearest is in space group P2_1/c, and is estimated to lie about 5 meV per atom higher.", "The relaxed crystal is itself among the listed phases, one from the Materials Project, and the Materials Project or the COD lists a sample in its space group.", "No lower state came from starting with parallel spins.", "It has no gap, as the valence and conduction bands overlap, by at least 0.63 eV.", "In VASP's r²SCAN it has no gap with spin–orbit coupling, as the valence and conduction bands overlap by at least 0.61 eV. Without it there is none, as they overlap by at least 0.63 eV. The two overlaps come from different k-points, so a change in them needn't all be the coupling's."]}, "run_times": {"relaxation_and_ground_state": ["Our DFT code, r²SCAN+rVV10 single point, 5 runs (12 atoms): from 28 s (32 k-points, spin-polarised) to 60 s (256 k-points) on 4 vCPUs (Intel Xeon), summing to 3.1 min.", "Our DFT code, r²SCAN+rVV10 relaxation (12 atoms, 96 k-points, 6 steps): 45 s on 4 vCPUs (Intel Xeon Platinum 8488C).", "Our DFT code, r²SCAN+rVV10 relaxation (12 atoms, 256 k-points, 5 steps): 22 s on 16 vCPUs (AMD EPYC).", "Our DFT code, r²SCAN+rVV10 single point with band energies, 2 runs (12 atoms, 196 k-points): 4 s (bands at 128 k-points) and 4 s (bands at 400 k-points) on one H100 GPU.", "Our DFT code, r²SCAN+rVV10 single point with band energies (12 atoms, 196 k-points, bands at 12 k-points): 44 s on 4 vCPUs (Intel Xeon Platinum 8488C)."]}}